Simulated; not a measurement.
{"formula": "CeTe3", "space_group": "Cmcm", "property": "a calculation that gave no result", "of": "relaxed structure and ground state", "method": {"name": "r²SCANh", "program": "dft", "in_general": "The crystal is relaxed with density functional theory in a plane-wave PAW code, using r²SCANh, a hybrid of r²SCAN with a tenth of exact exchange, with spin. DFT starts from a learned potential's guess (PET-MAD or PET-OMat) where that lies near the starting structure, and from the starting structure too where the guess goes far. A few collinear magnetic orders are tried wherever a moment survives, and the relaxation keeps the starting symmetry unless such an order lowers it. All this is at 0 K, for perfectly ordered crystals, without zero-point energy, spin–orbit coupling, a Hubbard U or long-range dispersion forces. Here r²SCAN relaxes each crystal first and searches its magnetic orders. r²SCANh then relaxes it again on a coarser k-mesh, and its energy is corrected to the usual mesh by the change that r²SCAN shows between the two. That leaves an error of about 2 meV per atom in an insulator, and up to 20 in a metal. Where both functionals give a crystal no moments and a gap of over 0.15 eV, and r²SCAN shows that the coarser mesh displaces its structure, that is corrected in the same way."}, "notes": ["Its times may leave out other runs that it had begun."], "structure": {"relaxed_in": null, "starting_structure": "a calculated one from the Materials Project", "before_relaxation": {"space_group": "Cmcm", "cell": {"a": 4.391, "b": 26.255, "c": 4.393}, "sites": [["Ce", "4c", 0, 0.1689, 0.25], ["Te", "4c", 0, 0.2951, 0.25], ["Te", "4c", 0, 0.5741, 0.25], ["Te", "4c", 0, 0.9261, 0.25]]}}, "notes_on_the_results": {"notes": ["The electrons did not reach self-consistency."]}, "run_times": {"this_calculation": ["r²SCAN single point, 6 runs (8 atoms): from 63 s (48 k-points, spin-polarised) to 5.5 min (120 k-points, spin-polarised, light settings) on 4 vCPUs, summing to 19 min.", "r²SCAN single point, 9 runs (16 atoms, spin-polarised, light settings): from 24 s (60 k-points) to 6.4 min (100 k-points) on 16 vCPUs, summing to 19 min.", "r²SCAN relaxation, 4 runs (spin-polarised): from 1.7 min (8 atoms, 144 k-points, 10 steps) to 37 min (16 atoms, 168 k-points, 4 steps) on 16 vCPUs, summing to 49 min.", "r²SCAN relaxation, 4 runs (16 atoms, spin-polarised): from 27 min (96 k-points, 6 steps) to 90 min (168 k-points, 4 steps) on 32 vCPUs, summing to 4.0 h.", "r²SCAN relaxation, with its SCF unconverged, 4 runs (16 atoms, spin-polarised): from 2.9 min (96 k-points) to 8.2 min (168 k-points) on 16 vCPUs (AMD EPYC), summing to 22 min.", "r²SCAN+U single point, 9 runs (8 atoms): from 26 s (120 k-points, light settings) to 76 s (200 k-points, spin-polarised, light settings) on 4 vCPUs (AMD EPYC), summing to 7.4 min.", "r²SCAN+U single point, 8 runs (spin-polarised): from 21 s (16 atoms, 60 k-points, light settings) to 2.0 min (8 atoms, 495 k-points) on 16 vCPUs, summing to 7.8 min.", "r²SCAN+U search for the lowest filling of the orbitals, 2 runs (8 atoms, 20 k-points, spin-polarised, light settings): 23 to 68 s each on 4 vCPUs (AMD EPYC).", "r²SCANh single point, 4 runs (16 atoms, 18 k-points, spin-polarised): 10 min to 1.8 h each on 32 vCPUs (AMD EPYC), summing to 3.3 h.", "PBEsol+U single point, 4 runs (16 atoms, 9 k-points, spin-polarised): 34 s to 2.6 min each on 4 vCPUs (AMD EPYC), summing to 5.1 min.", "PBEsol+U single point (16 atoms, 9 k-points, spin-polarised): 8.4 min on 16 vCPUs (Intel Xeon).", "PBEsol+U search for the lowest filling of the orbitals, 2 runs (16 atoms, 9 k-points, spin-polarised, light settings): 1.7 to 1.9 min each on 4 vCPUs (AMD EPYC).", "r²SCANh relaxation, with its SCF unconverged, 4 runs (16 atoms, 18 k-points, spin-polarised): 1.8 to 8.3 min each on 32 vCPUs (AMD EPYC), summing to 17 min.", "Together these used 271 vCPU-hours."]}}